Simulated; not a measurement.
{"step": "OH* → H* + O*", "face": "ZrSi₂(021)", "about": "Part of a network of reactions for the thermal atomic layer deposition of ZrSi2 on itself. The slab was cut from the crystal at rev-vdW-DF2's lattice (a = 3.698, b = 14.789, c = 3.674 Å), and is 8.9 Å thick, with its lowest 56% of atoms held and Si outermost. In rev-vdW-DF2 it had the lowest surface energy, by only 2.8%, of 36 endings of 9 low-index faces that aren't polar, each in its smallest cell, at chemical potentials midway between those of the film's equilibria with its two neighbouring solids. In rev-vdW-DF2's tests of this slab with Cl, CO and an adatom, a finer k-mesh than the energies' moved an energy of adsorption by up to 0.02 eV (1.3%), a wider cell (where the site was the same) by 0.03 eV (2.3%), and more held layers by 0.10 eV (7.1%), where the percentages are of those energies' mean size. By rev-vdW-DF2's static energies this ending would take up more Si even at the film's Si-poor limit, so a lone fragment here binds to a face that would probably be partly covered.", "method": "Plane-wave PAW DFT in our DFT code. rev-vdW-DF2 made the structures and vibrations, from starts that learned potentials proposed, and r²SCAN+rVV10, optB88-vdW and RPBE are single points on those structures. optB88-vdW is close kin to rev-vdW-DF2, so their agreement shows little, and RPBE has no dispersion, so it binds large fragments too weakly. A star marks what is adsorbed. Each fragment is alone in its cell on a clean face, where a film that grows is crowded and rough. Energies are electronic, with no zero-point energy unless they say so. The slab is Zr18Si36, with its lowest 30 atoms held, in a cell of 0.92 nm² by 22.5 Å, with a dipole correction. Its k-mesh is 2×2 shifted for structures and 3×3 for energies, which are extrapolated from a Gaussian smearing of 0.2 eV. Each energy had a search for lower electronic states. rev-vdW-DF2's also tested for a magnet, and the other methods have spin only where it found one. Wavenumbers are with the slab held still, so by the reduced mass the stretch of a bond to one of its atoms is too low, by up to about half where that atom is much the lighter. Reactants and products are each at their lowest found, and apart, from runs that aren't among those timed here. Atoms count as bonded within 1.22 times the sum of their covalent radii plus 0.1 Å, and hollows of different stacking aren't told apart.", "search": "The learned potential PET-MAD began 18 scans and 40 guesses with the bonds half made, and refined the lowest, which it also tried at 24 other places. Another learned potential climbed from 32 copies of the lowest tops. DFT tried 3 of the lowest paths, and a lower one may exist. Moves between sites and conformers are taken to be faster than the step. One calculator jumped between all these structures, which is the likely cause of any warning on its trajectory's energy.", "known_errors": ["Against 15 barriers of small molecules on Ru, Rh, Ir and NiAl, derived from measurements (three are those of functionals that match molecular beams, one of them RPBE), the mean absolute error was 0.41 eV (46% of the mean size) in rev-vdW-DF2, 0.50 (55%) in r²SCAN+rVV10, 0.35 (39%) in optB88-vdW and 0.16 (18%) in RPBE. On average rev-vdW-DF2 put the 7 from the gas 0.56 eV (77%) too low, the 5 splittings on the surface 0.29 eV (31%) too low and the 3 recombinations 0.28 eV (22%) too high. In rev-vdW-DF2, 29 differences between them of over 0.2 eV (0.87 on average) were 58% off, and 86% had the right sign. So rev-vdW-DF2 missed our pass mark (0.2 eV and 25%, with differences under 50% off and 85% right in sign). RPBE met it. Trends between faces are barely tested. No measured case had a halogen, a precursor or a large ligand, or was on Mo or a silicide.", "A random 162 steps were searched again on PET-MAD alone, about three times as hard and from another seed. In rev-vdW-DF2 its top was over 0.1 eV lower (about 14% of a typical barrier) in 24, and that much higher in 11. Only 10 of the lower ones were converged saddles that lead to the products, and those were at most 0.5 eV lower.", "As a test of the program alone, VASP made r²SCAN+rVV10 single points on the same structures for 1099 steps of smaller fragments without spin. Its barriers differed from our DFT code's by a mean 0.004 eV (0.6% of their mean size), and by at most 0.03."], "outcome": "The top is a saddle that was converged on DFT's forces, with a negative curvature along its mode. DFT relaxations from its two sides gave the structures before and after it. Those could stop at 0.05 eV/Å, so either may be a shelf and no true minimum.", "top_above_the_reactants_eV": {"rev-vdW-DF2": 1.03, "r²SCAN+rVV10": 1.22, "optB88-vdW": 1.03, "RPBE": 1.17, "range": "0.19 eV, 17% of their mean size (0.19 eV without RPBE)"}, "reaction_energy_eV": {"rev-vdW-DF2": -0.61, "r²SCAN+rVV10": -0.55, "optB88-vdW": -0.68, "RPBE": -0.47, "range": "0.21 eV, 36% of their mean size (0.13 eV without RPBE)", "signs": "agree"}, "rates": {"about": "By transition-state theory, at kT/h over the highest in free energy of the top and the two sides, with no tunnelling, diffusion or count of equivalent paths. Where two fragments meet, a constant is per site, and is to be multiplied by both coverages. The adsorbate's atoms vibrate harmonically on a rigid slab, with imaginary modes and those under 50 cm⁻¹ raised to that, which understates the entropy of what is loosely bound.", "°C": [200, 300, 400], "forward": {"rev-vdW-DF2_zero_point_change_to_the_top_eV": -0.17, "rev-vdW-DF2_prefactor_over_the_top_at_300_°C_per_s": "5.5e+12", "log10_rate_constant_per_s": {"rev-vdW-DF2": [3.6, 5.2, 6.4], "r²SCAN+rVV10": [1.5, 3.5, 4.9], "optB88-vdW": [3.6, 5.2, 6.4], "RPBE": [2.1, 4.0, 5.3], "range": [2.1, 1.7, 1.5], "range_without_RPBE": [2.1, 1.7, 1.5]}}, "backward": {"rev-vdW-DF2_zero_point_change_to_the_top_eV": -0.07, "rev-vdW-DF2_prefactor_over_the_top_at_300_°C_per_s": "1.1e+13", "log10_rate_constant_per_s": {"rev-vdW-DF2": [-3.8, -0.8, 1.3], "r²SCAN+rVV10": [-5.1, -1.9, 0.3], "optB88-vdW": [-4.5, -1.4, 0.8], "RPBE": [-3.8, -0.8, 1.3], "range": [1.3, 1.1, 1.0], "range_without_RPBE": [1.3, 1.1, 1.0]}}}, "in_rev-vdW-DF2": {"apart": {"OH*": "O to 1 Si and 1 Zr", "H*": "H to 1 Si and 1 Zr", "O*": "O to 1 Si and 2 Zr"}, "along_the_path": {"before": {"eV_against_the_top_on_the_structures_mesh": -0.65, "parting_O1–H2_Å": 0.98, "bonded": "O to 1 Si and 2 Zr"}, "top": {"eV_against_the_top_on_the_structures_mesh": 0.0, "parting_O1–H2_Å": 1.27, "bonded": "O to 1 Si and 2 Zr; H to 1 Zr"}, "after": {"eV_against_the_top_on_the_structures_mesh": -1.62, "parting_O1–H2_Å": 2.77, "bonded": "O to 1 Si and 2 Zr; H to 1 Si and 1 Zr"}}, "at_the_top": {"bonds_to_the_slab_Å": {"O1–Si(s)": [1.78], "O1–Zr(s)": [2.34, 2.37], "H2–Zr(s)": [2.15]}, "bader_charge_e": -1.14, "bader_charges_e": {"O1": -1.37, "H2": 0.22}, "work_function_eV": {"clean": 4.95, "with_it": 4.86}, "d_band_centre_of_the_bonded_atoms_when_clean_eV": 1.31, "largest_move_of_a_slab_atom_Å": 0.18, "wavenumbers_cm-1": "1427i 281 289 485 797 1183", "structure_Å": "O1 0.00 0.00 0.41; H2 0.47 -1.18 0.47; Zr(s) 1.19 1.40 -1.04; Zr(s) -0.86 -1.56 -1.16; Si(s) -1.47 0.97 0.11"}}, "run_times": ["a search for a fragment's poses with the learned potential PET-MAD (56 atoms): 85 s on 16 vCPUs (AMD EPYC).", "a search for a step's saddles with the learned potential PET-MAD (56 atoms): 405 s on 16 vCPUs (Intel Xeon).", "rev-vdW-DF2 search for a saddle and its ends in our DFT code, with the learned potential PET-MAD choosing the steps (56 atoms): 418 s on 16 vCPUs (AMD EPYC).", "rev-vdW-DF2 relaxation of a slab in our DFT code (54 atoms): 18 s on 16 vCPUs (AMD EPYC).", "rev-vdW-DF2 single point on a slab in our DFT code, with a search for lower electronic states, 3 runs (54 to 56 atoms): 11 to 236 s each on 16 vCPUs (AMD EPYC, Intel Xeon).", "r²SCAN+rVV10 single point on a slab in our DFT code, with a search for lower electronic states, 2 runs (54 to 56 atoms): 40 to 50 s each on 16 vCPUs (AMD EPYC, Intel Xeon).", "optB88-vdW single point on a slab in our DFT code, with a search for lower electronic states, 2 runs (54 to 56 atoms): 19 to 50 s each on 16 vCPUs (AMD EPYC, Intel Xeon).", "RPBE single point on a slab in our DFT code, with a search for lower electronic states, 2 runs (54 to 56 atoms): 12 to 13 s each on 16 vCPUs (AMD EPYC, Intel Xeon).", "searches for saddles and their ends with a learned potential, and not DFT (56 atoms): 4 s on one shared H100.", "rev-vdW-DF2 force constants of an adsorbate by finite differences in our DFT code (56 atoms): 95 s on 16 vCPUs (Intel Xeon)."]}